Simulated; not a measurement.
{"formula": "Ga2O3", "crystal": "β-Ga2O3", "space_group": "C2/m", "property": "how much a point defect lowers the lattice thermal conductivity", "of": {"defect": "Mg on Ga's site", "site": "4i (0.3412, 0, 0.1853)", "charge": -1, "unpaired_electrons": 0, "guest's_distance_from_that_site_in_r²SCAN_Å": 0.01, "masses_amu": {"Mg": 24.3, "Ga": 69.7}, "1e20_per_cm3_as_percent_of_the_atoms": 0.11}, "series": ["Defects on Ga's site in β-Ga2O3, at a charge of −1, as scatterers of heat", "Mg on Ga's site in β-Ga2O3, at each charge, as a scatterer of heat", "Mg on Ga's site in different crystals, at a charge of −1, as a scatterer of heat"], "method": {"programs": "VASP 6.6.1 for the forces, phono3py 4.13 for three-phonon scattering and the Boltzmann equation, FourPhonon 1.3 for four-phonon scattering, and our own scripts for the sum over the three lowest branches, isotope scattering (by Tamura's formula), relaxations, force constants and T-matrix", "steps": ["The defect's spin and starting structure were taken from a separate search of ours in VASP, among several structures. By that search's energies in r²SCAN, set against HSE06's band edges, this is its stable charge for Fermi levels from 1.28 to 4.2 eV above the valence-band top, in a gap of 4.2 eV.", "It was relaxed in r²SCAN in supercells of 90 and 160 sites, and from r²SCAN's structure in HSE06 and in PBEsol in 90, each at that method's own lattice constants, in a uniform background charge. Its distances and stretching constants are given for the large supercell in r²SCAN, and for the small one in the other two.", "In each of those, force constants were calculated for the guest and its first neighbours, and for any far-moved or spin-bearing atoms and their neighbours, by moves of ±0.02 Å, with symmetry used for equivalent atoms. In r²SCAN's small supercell that was done for the nearest 16 atoms, out to about the second neighbours, and every method takes the outer ones' part from there. HSE06 and PBEsol take the change from the small supercell to the large one from r²SCAN. Further out, to about 9 Å, the change in the force constants comes from the defect's strain and the pure crystal's third-order constants.", "Each phonon's rate of scattering is the T-matrix's, which holds to all orders for one defect in an endless crystal (after Mingo and others, 2010). It's averaged over the defect's orientations, multiplied by the concentration, and added to the phonon's other rates. A rate that is given for a frequency is a weighted mean over the phonons within about 12% of it, each scaled to it as the fourth power (or within about 20% and as the square, for the pure crystal's). So near a sharp resonance it can be far from the rate at that very frequency. Mass and bonds interfere, so their separate parts don't add up to the whole. A resonance here is a frequency at which one scattering channel's phase shift rises through an odd multiple of π/2, where that channel scatters as strongly as it can. It may be sharp or very broad, and is counted only if the shift goes on by at least 0.1π before it falls back. The shifts are found with the crystal's spectrum smoothed over about 0.2% of its highest frequency, so a resonance that needs a sharper feature of that spectrum, such as a flat band's edge, isn't counted. In 200 tests on coarser grids of frequencies and wavevectors, 96% gave the same result within 3%. In the others the lowest resonance moved by up to 60%, or was found on only one grid.", "The pure crystal was relaxed in each method, at 0 K and with no thermal expansion. HSE06's was relaxed in r²SCAN with the hybrid's change in the forces and stress added, as found in a supercell of 90 atoms.", "Its harmonic force constants come from moving each atom by ±0.02 Å, in r²SCAN in a supercell of 160 atoms. HSE06's and PBEsol's are those, plus the method's own difference from r²SCAN in 90 atoms. Each supercell has one k-point, away from Γ, and a cutoff of 420 eV. The dipoles' long-range part has VASP's Born charges in PBEsol, and the electronic permittivity in r²SCAN from our DFT code. It's multiplied by 1.05 in HSE06 and 0.91 in PBEsol, as fitted to their distant force constants.", "Its third- and fourth-order constants were fitted to the forces in small, randomly shaken supercells, in r²SCAN and in PBEsol. HSE06 has no fit of its own. It takes r²SCAN's, with the third order multiplied by 0.99, the ratio of the two methods' cubic forces in one shaken supercell.", "The conductivity is the lattice's alone, with three-phonon, four-phonon and natural isotope scattering, and is a mean over directions unless one is named. Relaxation times were summed over a mesh of 2,990 wavevectors, except in the three lowest branches, which our own script summed over 6,000 distinct ones that crowd towards Γ. There the three- and four-phonon rates are interpolated, with the three-phonon ones near Γ calculated on meshes two and four times as fine. For longer waves than were calculated, both are taken to fall as the square of the frequency. What the full solution of the Boltzmann equation adds to the relaxation times' result was taken from a mesh of 126 wavevectors, and the tunnelling between branches was added."], "known_error": "This method missed our pass mark against measurements at 300 K. For 11 impurities that give few free carriers, r²SCAN's added thermal resistivity is typically off by a factor of 1.6, either way, where the mark was 1.5. The worst three are off by 2.5 to 3, and the conductivity itself typically by 22%. Of 21 pairs of their samples that differ clearly, 15 are in the right order. A twelfth impurity gave no result. No oxide is in that check. It's much worse for dopants that give free carriers. For five in Si, 3C-SiC and GaN, the measured added resistivity is typically four times r²SCAN's, and can be far more, probably because the carriers' own scattering is left out. So these values aren't those of a crystal with that many free carriers. The change in the force constants is cut off beyond the nearest atoms, in every method alike. Against r²SCAN's own forces for a frozen sound wave, on ten dopants, that put the bonds' part of the scattering off by about 10% in the middle of the acoustic band, and by a typical factor of 1.5 (2.7 at worst) at the lowest frequencies tested, either way. Against published calculations of 12 defects, r²SCAN's added resistivity is within 40% for nine. For three shallow dopants it's about two to four times smaller than theirs, which we haven't explained."}, "results": {"r²SCAN": {"mean_conductivity_at_300_K_without_free_carriers_W_per_m_K": {"pure": 19.0, "1e17 per cm³": 19.0, "1e18 per cm³": 19.0, "1e19 per cm³": 18.9, "1e20 per cm³": 18.2, "1e21 per cm³": 14.4}, "defects_per_cm3_that_lower_it_by": {"a tenth": 2.7e+20, "half": "over 1e21"}, "with_1e20_defects_per_cm3": {"fall_at_300_K_percent": 4.3, "added_thermal_resistivity_at_300_K_m_K_per_kW": 2.4, "conductivity_at_300_K_with_part_of_the_scattering_W_per_m_K": {"the change of mass alone": 18.5, "the change of the bonds alone": 18.6}, "other_conductivities_W_per_m_K": {"along a, at 300 K": {"pure": 14.1, "with_defects": 13.6}, "along b, at 300 K": {"pure": 24.5, "with_defects": 23.1}, "across a and b, at 300 K": {"pure": 18.6, "with_defects": 17.9}, "at 200 K": {"pure": 32.5, "with_defects": 30.1}, "at 400 K": {"pure": 13.6, "with_defects": 13.2}, "at 600 K": {"pure": 8.71, "with_defects": 8.55}, "with boundaries that limit free paths to 20 nm, at 300 K": {"pure": 6.17, "with_defects": 5.88}, "with boundaries that limit free paths to 100 nm, at 300 K": {"pure": 10.2, "with_defects": 9.64}, "with boundaries that limit free paths to 1000 nm, at 300 K": {"pure": 15.0, "with_defects": 14.2}}, "below_which_half_of_the_heat_is_carried_by_relaxation_times_at_300_K": {"frequency_THz": {"pure": 2.3}, "free_path_nm": {"pure": 79}}, "mean_scattering_rates_of_phonons_at_300_K_per_ns": {"1 THz": {"by_the_defects": 0.057, "by_their_mass_alone": 0.032, "by_their_bonds_alone": 0.027, "in_the_pure_crystal": 16}, "1.5 THz": {"by_the_defects": 0.27, "by_their_mass_alone": 0.16, "by_their_bonds_alone": 0.15, "in_the_pure_crystal": 36}, "2 THz": {"by_the_defects": 0.99, "by_their_mass_alone": 0.56, "by_their_bonds_alone": 0.63, "in_the_pure_crystal": 63}, "3 THz": {"by_the_defects": 3.8, "by_their_mass_alone": 2.3, "by_their_bonds_alone": 3.0, "in_the_pure_crystal": 130}, "4 THz": {"by_the_defects": 19, "by_their_mass_alone": 11, "by_their_bonds_alone": 10, "in_the_pure_crystal": 210}, "6 THz": {"by_the_defects": 60, "by_their_mass_alone": 41, "by_their_bonds_alone": 17, "in_the_pure_crystal": 320}}}, "lowest_resonance": {"frequency_THz": 5.8}, "the_guest's_neighbours": [{"to": "1 O", "distance_Å": 1.99, "stretching_constant_eV_per_Å2": 4.9}, {"to": "2 O", "distance_Å": 2.03, "stretching_constant_eV_per_Å2": 3.9}, {"to": "1 O", "distance_Å": 2.08, "stretching_constant_eV_per_Å2": 2.5}, {"to": "2 O", "distance_Å": 2.14, "stretching_constant_eV_per_Å2": 1.1}], "Ga's_neighbours_in_the_pure_crystal": [{"to": "3 O", "distance_Å": 1.95, "stretching_constant_eV_per_Å2": 6.1}, {"to": "1 O", "distance_Å": 2.01, "stretching_constant_eV_per_Å2": 3.3}, {"to": "2 O", "distance_Å": 2.08, "stretching_constant_eV_per_Å2": 1.2}], "principal_stiffnesses_against_moving_that_atom_alone_eV_per_Å2": {"Mg": [9.6, 13.4, 13.8], "Ga in the pure crystal": [13.7, 18.4, 19.8]}}, "HSE06": {"mean_conductivity_at_300_K_without_free_carriers_W_per_m_K": {"pure": 16.4, "1e17 per cm³": 16.4, "1e18 per cm³": 16.4, "1e19 per cm³": 16.4, "1e20 per cm³": 15.8, "1e21 per cm³": 12.8}, "defects_per_cm3_that_lower_it_by": {"a tenth": 3.1e+20, "half": "over 1e21"}, "with_1e20_defects_per_cm3": {"fall_at_300_K_percent": 3.8, "added_thermal_resistivity_at_300_K_m_K_per_kW": 2.4, "conductivity_at_300_K_with_part_of_the_scattering_W_per_m_K": {"the change of mass alone": 16.0, "the change of the bonds alone": 16.1}, "other_conductivities_W_per_m_K": {"along a, at 300 K": {"pure": 12.1, "with_defects": 11.8}, "along b, at 300 K": {"pure": 20.9, "with_defects": 19.9}, "across a and b, at 300 K": {"pure": 16.3, "with_defects": 15.8}, "at 200 K": {"pure": 27.7, "with_defects": 26.0}, "at 400 K": {"pure": 11.8, "with_defects": 11.5}, "at 600 K": {"pure": 7.61, "with_defects": 7.49}, "with boundaries that limit free paths to 20 nm, at 300 K": {"pure": 5.65, "with_defects": 5.41}, "with boundaries that limit free paths to 100 nm, at 300 K": {"pure": 9.04, "with_defects": 8.61}, "with boundaries that limit free paths to 1000 nm, at 300 K": {"pure": 13.1, "with_defects": 12.5}}, "below_which_half_of_the_heat_is_carried_by_relaxation_times_at_300_K": {"frequency_THz": {"pure": 2.2}, "free_path_nm": {"pure": 74}}, "mean_scattering_rates_of_phonons_at_300_K_per_ns": {"1 THz": {"by_the_defects": 0.055, "by_their_mass_alone": 0.032, "by_their_bonds_alone": 0.027, "in_the_pure_crystal": 21}, "1.5 THz": {"by_the_defects": 0.27, "by_their_mass_alone": 0.16, "by_their_bonds_alone": 0.15, "in_the_pure_crystal": 47}, "2 THz": {"by_the_defects": 1.0, "by_their_mass_alone": 0.56, "by_their_bonds_alone": 0.7, "in_the_pure_crystal": 82}, "3 THz": {"by_the_defects": 4.0, "by_their_mass_alone": 2.4, "by_their_bonds_alone": 3.2, "in_the_pure_crystal": 160}, "4 THz": {"by_the_defects": 20, "by_their_mass_alone": 12, "by_their_bonds_alone": 11, "in_the_pure_crystal": 280}, "6 THz": {"by_the_defects": 66, "by_their_mass_alone": 46, "by_their_bonds_alone": 17, "in_the_pure_crystal": 380}}}, "lowest_resonance": {"frequency_THz": 5.8}, "the_guest's_neighbours": [{"to": "1 O", "distance_Å": 2.0, "stretching_constant_eV_per_Å2": 4.4}, {"to": "2 O", "distance_Å": 2.02, "stretching_constant_eV_per_Å2": 3.8}, {"to": "1 O", "distance_Å": 2.08, "stretching_constant_eV_per_Å2": 2.2}, {"to": "2 O", "distance_Å": 2.14, "stretching_constant_eV_per_Å2": 0.9}], "Ga's_neighbours_in_the_pure_crystal": [{"to": "2 O", "distance_Å": 1.94, "stretching_constant_eV_per_Å2": 5.8}, {"to": "1 O", "distance_Å": 1.94, "stretching_constant_eV_per_Å2": 5.4}, {"to": "1 O", "distance_Å": 2.01, "stretching_constant_eV_per_Å2": 3.1}, {"to": "2 O", "distance_Å": 2.08, "stretching_constant_eV_per_Å2": 0.8}], "principal_stiffnesses_against_moving_that_atom_alone_eV_per_Å2": {"Mg": [9.4, 13.2, 13.3], "Ga in the pure crystal": [13.3, 17.4, 19.4]}}, "PBEsol": {"mean_conductivity_at_300_K_without_free_carriers_W_per_m_K": {"pure": 17.2, "1e17 per cm³": 17.2, "1e18 per cm³": 17.2, "1e19 per cm³": 17.1, "1e20 per cm³": 16.5, "1e21 per cm³": 13.1}, "defects_per_cm3_that_lower_it_by": {"a tenth": 2.8e+20, "half": "over 1e21"}, "with_1e20_defects_per_cm3": {"fall_at_300_K_percent": 4.2, "added_thermal_resistivity_at_300_K_m_K_per_kW": 2.5, "conductivity_at_300_K_with_part_of_the_scattering_W_per_m_K": {"the change of mass alone": 16.7, "the change of the bonds alone": 16.8}, "other_conductivities_W_per_m_K": {"along a, at 300 K": {"pure": 12.5, "with_defects": 12.1}, "along b, at 300 K": {"pure": 22.4, "with_defects": 21.2}, "across a and b, at 300 K": {"pure": 16.8, "with_defects": 16.2}, "at 200 K": {"pure": 29.1, "with_defects": 27.1}, "at 400 K": {"pure": 12.3, "with_defects": 12.0}, "at 600 K": {"pure": 7.93, "with_defects": 7.79}, "with boundaries that limit free paths to 20 nm, at 300 K": {"pure": 5.83, "with_defects": 5.56}, "with boundaries that limit free paths to 100 nm, at 300 K": {"pure": 9.48, "with_defects": 8.99}, "with boundaries that limit free paths to 1000 nm, at 300 K": {"pure": 13.8, "with_defects": 13.1}}, "below_which_half_of_the_heat_is_carried_by_relaxation_times_at_300_K": {"frequency_THz": {"pure": 2.2}, "free_path_nm": {"pure": 72}}, "mean_scattering_rates_of_phonons_at_300_K_per_ns": {"1 THz": {"by_the_defects": 0.067, "by_their_mass_alone": 0.037, "by_their_bonds_alone": 0.034, "in_the_pure_crystal": 18}, "1.5 THz": {"by_the_defects": 0.32, "by_their_mass_alone": 0.19, "by_their_bonds_alone": 0.19, "in_the_pure_crystal": 40}, "2 THz": {"by_the_defects": 1.2, "by_their_mass_alone": 0.67, "by_their_bonds_alone": 0.84, "in_the_pure_crystal": 70}, "3 THz": {"by_the_defects": 5.1, "by_their_mass_alone": 2.3, "by_their_bonds_alone": 4.4, "in_the_pure_crystal": 140}, "4 THz": {"by_the_defects": 20, "by_their_mass_alone": 14, "by_their_bonds_alone": 10, "in_the_pure_crystal": 230}, "6 THz": {"by_the_defects": 60, "by_their_mass_alone": 41, "by_their_bonds_alone": 15, "in_the_pure_crystal": 350}}}, "lowest_resonance": {"frequency_THz": 5.6}, "the_guest's_neighbours": [{"to": "1 O", "distance_Å": 2.0, "stretching_constant_eV_per_Å2": 4.6}, {"to": "2 O", "distance_Å": 2.03, "stretching_constant_eV_per_Å2": 3.9}, {"to": "1 O", "distance_Å": 2.08, "stretching_constant_eV_per_Å2": 2.5}, {"to": "2 O", "distance_Å": 2.14, "stretching_constant_eV_per_Å2": 1.3}], "Ga's_neighbours_in_the_pure_crystal": [{"to": "3 O", "distance_Å": 1.95, "stretching_constant_eV_per_Å2": 5.7}, {"to": "1 O", "distance_Å": 2.02, "stretching_constant_eV_per_Å2": 3.2}, {"to": "2 O", "distance_Å": 2.08, "stretching_constant_eV_per_Å2": 1.2}], "principal_stiffnesses_against_moving_that_atom_alone_eV_per_Å2": {"Mg": [9.1, 12.9, 13.2], "Ga in the pure crystal": [12.6, 16.7, 18.4]}}}, "agreement": "At 300 K, 1e20 of these defects per cm³ lower the mean conductivity by 4.3% in r²SCAN, 3.8% in HSE06 and 4.2% in PBEsol. So the methods agree closely on the added resistivity, whose largest value is 1.06 times the smallest. Beside that of the Ga that it replaces, the guest's mean stiffness is 29% lower in r²SCAN, 28% lower in HSE06 and 26% lower in PBEsol. In every method the changes of mass and of the bonds scatter about equally. The lowest resonance is at 5.8 THz in r²SCAN, 5.8 THz in HSE06 and 5.6 THz in PBEsol.", "structure": {"host": {"cell_in_Å": {"r²SCAN": {"a": 12.276, "b": 3.047, "c": 5.822, "β": 103.8}, "HSE06": {"a": 12.285, "b": 3.042, "c": 5.807, "β": 103.736}, "PBEsol": {"a": 12.273, "b": 3.049, "c": 5.811, "β": 103.733}}, "sites_in_r²SCAN": [["Ga", "4i", 0.0907, 0.0, 0.295], ["Ga", "4i", 0.3412, 0.0, 0.1853], ["O", "4i", 0.1647, 0.0, 0.6094], ["O", "4i", 0.1733, 0.0, 0.0629], ["O", "4i", 0.4963, 0.0, 0.7561]], "starting_structure": "a measured one from the Crystallography Open Database"}, "the_guest's_place_in_r²SCAN_as_fractions_of_the_cell": [0.341, 0.0, 0.185], "nearby_atoms_in_r²SCAN_in_Å_from_the_guest_with_x_along_a_and_y_in_the_plane_of_a_and_b": [["Mg", 0.0, 0.0, 0.0], ["O", 1.96, 0.0, 0.36], ["O", -0.41, -1.59, 1.19], ["O", -0.41, 1.59, 1.19], ["O", -1.94, 0.0, -0.75], ["O", 0.16, -1.59, -1.43], ["O", 0.16, 1.59, -1.43], ["Ga", 0.0, 3.02, 0.01], ["Ga", 0.0, -3.02, 0.01], ["Ga", -1.71, -1.51, -2.08], ["Ga", -1.71, 1.51, -2.08], ["Ga", -3.2, 0.0, 0.61], ["Ga", 0.12, -1.53, 2.92], ["Ga", 0.12, 1.53, 2.92], ["Ga", 2.92, -1.51, 0.63], ["Ga", 2.92, 1.51, 0.63]]}, "notes": {"on all the methods": ["These values are for this defect alone, spread at random, with no clusters or precipitates. The higher concentrations may be far more than the crystal can dissolve.", "A charged defect comes with free carriers or with other defects that balance its charge, and their own scattering is left out, as is any heat that carriers conduct. For a shallow dopant, the free carriers can scatter more than the dopant does.", "The charge's pull on the ions is included only within the supercell. In 16 tests in r²SCAN, carrying it on to 11 Å by Coulomb's law typically raised the added resistivity by about 10% (from −4 to +21%), so it's probably a little low here, unless other charges screen that pull. The rates at the lowest frequencies typically rose by half, and at most nearly threefold, while some others fell. In 56 more tests it moved the lowest resonance by over 10% in about a tenth, and at most by a factor of two.", "Spin–orbit coupling is left out.", "In r²SCAN, the added resistivity at 1e20 per cm³ changes by 3.1% without the finest mesh of wavevectors, by relaxation times, and by 5% if the second neighbours' own force constants come from the strain alone.", "One of the pure crystal's shear moduli can be found from its long waves in two ways, which elasticity requires to agree. As speeds of sound, they differ by 8% in r²SCAN, probably from errors in the supercell's most distant force constants. ", "The pure crystal's own force constants and scattering rates were calculated once beforehand, in 1,291 core-hours, which the runs below leave out.", "VASP prints its BRMIX warning once in a charged cell's first, rough run, since that starts from neutral atoms' density. That one is harmless."]}, "run_times": ["r²SCAN relaxation in VASP (90 atoms): 764 s on 16 vCPUs (Intel Xeon).", "r²SCAN force constants in VASP, 5 runs (90 atoms): 1,579 to 2,289 s each on 16 vCPUs (AMD EPYC, Intel Xeon).", "the change in the force constants, and the supercell's stability, 4 runs: 2 s each on 4 vCPUs (AMD EPYC, Intel Xeon).", "r²SCAN relaxation in VASP (160 atoms): 1,176 s on 32 vCPUs (AMD EPYC).", "r²SCAN force constants in VASP, 5 runs (160 atoms): 1,728 to 3,079 s each on 32 vCPUs (AMD EPYC, Intel Xeon).", "the T-matrix, and the Boltzmann equation in phono3py, 3 runs: 184 to 187 s each on 16 vCPUs (AMD EPYC).", "the scattering's phase shifts, for any resonances, 3 runs: 54 to 78 s each on 16 vCPUs (AMD EPYC, Intel Xeon).", "HSE06 relaxation in VASP (90 atoms): 1,031 s on 32 vCPUs (AMD EPYC).", "HSE06 force constants in VASP, 5 runs (90 atoms): 2,557 to 4,177 s each on 32 vCPUs (AMD EPYC, Intel Xeon).", "PBEsol relaxation in VASP (90 atoms): 172 s on 16 vCPUs (Intel Xeon).", "PBEsol force constants in VASP (90 atoms): 2,137 s on 16 vCPUs (Intel Xeon)."]}